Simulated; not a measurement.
{"step": "Al(hfac)(CH3)2* → Al(CH3)2* + hfac*", "abbreviations": {"hfac": "hexafluoroacetylacetonate, C5HO2F6"}, "face": "η₂-CuAl(001)", "about": "Part of a network of reactions for the thermal atomic layer deposition of CuAl on itself. The slab was cut from the crystal at rev-vdW-DF2's lattice (a = 12.064, b = 4.085, c = 6.914 Å), and is 11.3 Å thick, with its lowest 70% of atoms held and Al and Cu outermost. That cell is monoclinic, with β = 124.9°. In rev-vdW-DF2 it had the lowest surface energy of 43 endings of 6 low-index faces that aren't polar, each in its smallest cell, at chemical potentials midway between those of the film's equilibria with its two neighbouring solids. In rev-vdW-DF2's tests of this slab with Cl, CO and an adatom, a finer k-mesh than the energies' moved an energy of adsorption by up to 0.02 eV (1.6%), a wider cell (where the site was the same) by 0.01 eV (1.1%), and more held layers by 0.05 eV (3.6%), where the percentages are of those energies' mean size. The film is taken to be this form of the crystal, though it may grow in another, or be amorphous.", "method": "Plane-wave PAW DFT in our DFT code. rev-vdW-DF2 made the structures and vibrations, from starts that learned potentials proposed, and r²SCAN+rVV10, optB88-vdW and RPBE are single points on those structures. optB88-vdW is close kin to rev-vdW-DF2, so their agreement shows little, and RPBE has no dispersion, so it binds large fragments too weakly. A star marks what is adsorbed. Each fragment is alone in its cell on a clean face, where a film that grows is crowded and rough. Energies are electronic, with no zero-point energy unless they say so. The slab is Al72Cu66, with its lowest 96 atoms held, in a cell of 1.48 nm² by 30 Å, with a dipole correction. Its k-mesh is 2×2 shifted for structures and 3×3 shifted for energies, which are extrapolated from a Gaussian smearing of 0.2 eV. Each energy had a search for lower electronic states. rev-vdW-DF2's also tested for a magnet, and the other methods have spin only where it found one. Wavenumbers are with the slab held still, so by the reduced mass the stretch of a bond to one of its atoms is too low, by up to about half where that atom is much the lighter. Reactants and products are each at their lowest found, and apart, from runs that aren't among those timed here. Free molecules and solids were relaxed in rev-vdW-DF2 too, in cells and meshes of their own, and each method has one cutoff for them and the slab. Atoms count as bonded within 1.22 times the sum of their covalent radii plus 0.1 Å, and hollows of different stacking aren't told apart.", "search": "The learned potential PET-MAD began 64 scans, and refined the lowest. Another learned potential climbed from 32 copies of the lowest tops. DFT tried 2 of the lowest paths, and a lower one may exist. Moves between sites and conformers are taken to be faster than the step. One calculator jumped between all these structures, which is the likely cause of any warning on its trajectory's energy.", "known_errors": ["Against 15 barriers of small molecules on Ru, Rh, Ir and NiAl, derived from measurements (three are those of functionals that match molecular beams, one of them RPBE), the mean absolute error was 0.41 eV (46% of the mean size) in rev-vdW-DF2, 0.50 (55%) in r²SCAN+rVV10, 0.35 (39%) in optB88-vdW and 0.16 (18%) in RPBE. On average rev-vdW-DF2 put the 7 from the gas 0.56 eV (77%) too low, the 5 splittings on the surface 0.29 eV (31%) too low and the 3 recombinations 0.28 eV (22%) too high. In rev-vdW-DF2, 29 differences between them of over 0.2 eV (0.87 on average) were 58% off, and 86% had the right sign. So rev-vdW-DF2 missed our pass mark (0.2 eV and 25%, with differences under 50% off and 85% right in sign). RPBE met it. Trends between faces are barely tested. No measured case had a halogen, a precursor or a large ligand, or was on Mo or a silicide.", "In all 26 whole reactions that were checked against tabulated enthalpies (of metal halides, carbonyls and RuO₄), all four methods put the way from the gaseous precursor to the film too far uphill, by a mean 1.6 to 1.9 eV a molecule (47% to 57% of the mean size). Their spread doesn't show this error, and how it's shared among the steps is unknown.", "A random 162 steps were searched again on PET-MAD alone, about three times as hard and from another seed. In rev-vdW-DF2 its top was over 0.1 eV lower (about 14% of a typical barrier) in 24, and that much higher in 11. Only 10 of the lower ones were converged saddles that lead to the products, and those were at most 0.5 eV lower.", "As a test of the program alone, VASP made r²SCAN+rVV10 single points on the same structures for 1099 steps of smaller fragments without spin. Its barriers differed from our DFT code's by a mean 0.004 eV (0.6% of their mean size), and by at most 0.03."], "outcome": "On the lowest proposed path DFT couldn't converge this step's saddle, so the barrier is only an estimate, which may be too high or too low. The top is no stationary point: DFT relaxed it with its reacting coordinates held where PET-MAD's path was highest, and with springs on any other bond within the adsorbate that was about to part. Its distances from the slab were held too, as a first relaxation slid away from that point or was otherwise unsound. ", "reaction_energy_eV": {"rev-vdW-DF2": 0.79, "r²SCAN+rVV10": 0.96, "optB88-vdW": 0.83, "RPBE": 0.49, "range": "0.47 eV, 61% of their mean size (0.17 eV without RPBE)", "signs": "agree"}, "in_rev-vdW-DF2": {"apart": {"Al(hfac)(CH3)2*": "O to 1 Al (×2); C to 1 Al", "Al(CH3)2*": "Al to 3 Al and 2 Cu; C to 1 Al", "hfac*": "O to 1 Al (×2); C to 1 Al"}, "at_the_top": {"bonds_to_the_slab_Å": {"O10–Al(s)": [1.86], "C11–Cu(s)": [2.12], "C12–Al(s)": [2.47], "C14–Al(s)": [2.3], "O15–Al(s)": [1.8]}, "own_bonds_Å": {"Al1–C2": 1.94, "Al1–C6": 1.91, "Al1–O10": 1.94, "O10–C11": 1.45, "C11–C12": 1.44, "C12–C14": 1.41, "C14–O15": 1.36, "C14–C16": 1.53, "C16–F17": 1.35, "C16–F18": 1.39, "C16–F19": 1.35, "C11–C20": 1.51, "C20–F21": 1.37, "C20–F22": 1.37, "C20–F23": 1.35}, "bader_charge_e": -1.85, "bader_charges_e": {"Al1": 2.26, "C2": -0.78, "C6": -0.75, "O10": -1.42, "C11": 0.31, "C12": -0.12, "C14": 0.33, "O15": -1.34, "C16": 1.68, "F17": -0.62, "F18": -0.68, "F19": -0.64, "C20": 1.7, "F21": -0.62, "F22": -0.66, "F23": -0.64}, "work_function_eV": {"clean": 4.1, "with_it": 3.97}, "d_band_centre_of_the_bonded_atoms_when_clean_eV": -3.42, "largest_move_of_a_slab_atom_Å": 0.38, "wavenumbers_cm-1": "45i 40 42 49 55 59 67 93 99 101 106 112 129 142 163 169 176 194 231 268 273 289 324 346 367 439 448 472 488 524 548 560 573 589 591 605 611 662 678 702 719 743 748 817 835 928 960 1017 1030 1082 1094 1156 1176 1184 1201 1221 1302 1385 1391 1395 1401 1475 2906 2942 2972 3005 3014 3048 3089"}}, "notes": ["Whatever has over nine atoms other than H is in a wider cell than the rest. Each energy is taken against its own cell's clean slab.", "No barrier was sought between the gas and its adsorbed state."], "run_times": ["a search for a fragment's poses with the learned potential PET-MAD (161 atoms): 1,717 s on 16 vCPUs (AMD EPYC).", "a search for a step's saddles with the learned potential PET-MAD (161 atoms): 7,705 s on 16 vCPUs (Intel Xeon).", "rev-vdW-DF2 search for a saddle and its ends in our DFT code, with the learned potential PET-MAD choosing the steps (161 atoms): 5,533 s on 16 vCPUs (Intel Xeon).", "rev-vdW-DF2 relaxation of a slab in our DFT code (138 atoms): 83 s on 16 vCPUs (AMD EPYC).", "rev-vdW-DF2 single point on a slab in our DFT code, with a search for lower electronic states, 2 runs (138 atoms): 58 to 892 s each on 16 vCPUs (AMD EPYC, Intel Xeon).", "r²SCAN+rVV10 single point on a slab in our DFT code, with a search for lower electronic states, 2 runs (138 to 161 atoms): 311 to 1,053 s each on 16 vCPUs (AMD EPYC, Intel Xeon).", "optB88-vdW single point on a slab in our DFT code, with a search for lower electronic states, 2 runs (138 to 161 atoms): 110 to 238 s each on 16 vCPUs (AMD EPYC, Intel Xeon).", "RPBE single point on a slab in our DFT code, with a search for lower electronic states, 2 runs (138 to 161 atoms): 115 to 166 s each on 16 vCPUs (AMD EPYC, Intel Xeon).", "searches for saddles and their ends with a learned potential, and not DFT (161 atoms): 45 s on one shared H100.", "rev-vdW-DF2 relaxation of a held top in our DFT code, with the learned potential PET-MAD choosing the steps (161 atoms): 416 s on 16 vCPUs (Intel Xeon).", "a run of our DFT code that needed more memory (161 atoms): 680 s on 16 vCPUs (AMD EPYC).", "rev-vdW-DF2 single point on a slab in our DFT code, with a search for lower electronic states (161 atoms): 482 s on 32 vCPUs (Intel Xeon).", "rev-vdW-DF2 force constants of an adsorbate by finite differences in our DFT code, 4 runs (161 atoms): 1,375 to 3,070 s each on 16 vCPUs (AMD EPYC, Intel Xeon)."]}